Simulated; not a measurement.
{"formula": "SnNb2O6", "space_group": "C2/c", "property": "orbital make-up of the electronic states", "method": {"name": "r²SCAN, with Löwdin's projections of the states", "program": "our DFT code", "known_error": "In our tests on 61 crystals, our DFT code and VASP agreed within 0.05 eV on a centre and 1 point on a share nine times in ten, but another choice of orbitals often changes a share by 10 to 60% of itself, and typically moves a centre by 0.1 eV, or by 0.3 for an early metal's d and 0.7 for a metal's p."}, "notes": ["Our DFT code projects the states on free atoms' orbitals, made orthogonal by Löwdin's method, and our own script averages over energy, so counts and shares are approximate.", "A shell's centre is the mean energy of the middle 80% of its filled states, over all its element's atoms, and its marks are the means around their 10% and 90% points. Its count includes its share of the bonds, so a formally empty shell has one too.", "What a shell has below the lowest energy that is counted, as in the 2s bands of N, O and F, is left out, so its count can be short.", "Energies are from the valence-band top, and states are counted down to −12 eV, or −17 for Sn 5s. A shell may have gaps between its marks, so its centre is a mean and needn't be a level. Weight in a distant band can pull a mark far out, and the centre too.", "The shares of the highest filled and the lowest empty state are means over any states that are degenerate with them. Those within 0.3 eV can differ, since a flatter band nearby can outweigh that state.", "The rest of the states lies in shells that aren't named, such as most elements' outer s, or in no orbital, as between the atoms. Most metals' empty p shells aren't projected on, so their neighbours' counts and shares take in part of that weight.", "These states are calculated without spin–orbit coupling, which would split Sn 5p.", "The remaining notes are on the crystal's structure and ground state.", "The gap in r²SCAN is typically 20 to 30% too narrow, by our tests."], "structure": {"cell": {"a": 17.168, "b": 4.892, "c": 5.586, "beta": 91.39}, "sites": [["Sn", "4e", 0, 0.2273, 0.25], ["Nb", "8f", 0.1699, 0.2407, 0.6749], ["O", "8f", 0.0729, 0.0804, 0.5929], ["O", "8f", 0.1435, 0.4602, 0.9269], ["O", "8f", 0.2191, 0.0609, 0.3508]], "relaxed_in": "r²SCAN", "starting_structure": "a measured one from the Crystallography Open Database"}, "values": {"filled_shells": {"Sn 5s": {"electrons_per_atom": 1.6, "centre_eV": -3.69, "lower_mark_eV": -7.4, "upper_mark_eV": -0.4}, "Sn 5p": {"electrons_per_atom": 1.0, "centre_eV": -3.42, "lower_mark_eV": -6.0, "upper_mark_eV": -0.5}, "Nb 4d": {"electrons_per_atom": 2.5, "centre_eV": -4.94, "lower_mark_eV": -6.5, "upper_mark_eV": -2.8}, "O 2p": {"electrons_per_atom": 4.9, "centre_eV": -3.72, "lower_mark_eV": -6.1, "upper_mark_eV": -2.0}}, "shares_within_0.3_eV_of_the_valence_band_top_percent": {"Sn 5s": 43, "O 2p": 34, "Sn 5p": 13, "Nb 4d": 9, "the rest": 2}, "shares_within_0.3_eV_of_the_conduction_band_bottom_percent": {"Nb 4d": 79, "O 2p": 12, "Sn 5p": 5, "the rest": 3}, "shares_of_the_highest_filled_state_percent": {"Sn 5s": 45, "O 2p": 34, "Sn 5p": 13, "Nb 4d": 7, "the rest": 2}, "shares_of_the_lowest_empty_state_percent": {"Nb 4d": 82, "O 2p": 12, "Sn 5p": 3, "the rest": 3}}, "ground_state": {"method": "r²SCAN", "program": "our DFT code", "energy_above_hull_meV_per_atom": 0, "magnetic_order": "none"}, "run_times": {"this_property": ["Our DFT code, r²SCAN single point with density of states (18 atoms, 180 k-points, 1,440-point k-mesh for the density of states): 33 s on 16 vCPUs (AMD EPYC)."]}}